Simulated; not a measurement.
{"series": "Ions by the loss of NMe3 from AlMeₙ(NMe3), in the gas", "what_changes": "the number of Me ligands, n", "about": "These values are gathered from the members' own records, and the series may have further members that aren't given here. A pair of members is compared in the methods that have both. The methods disagree on it if two put it in opposite orders, each by more than any stated margin, and it's otherwise too close to tell if one is within that margin. Signs are counted likewise. A percentage is null where the mean size is within the margin. Agreement between methods doesn't show that they're right.", "quantities": [{"quantity": "the threshold at 0 K of dissociative ionisation, in eV", "methods_and_checks": ["A threshold is the least energy that an electron has to bring for the parts at rest, with no barrier or resonance calculated, and a negative one means that the step gives out energy. Single points in PySCF, in a triple-zeta basis with diffuse functions (quadruple zeta for CCSD(T)), on ωB97X-D3(BJ) structures, with a shared spin–orbit shift and, unless the value is vertical, zero-point energy. A member may never have been made. Each ion has the lowest form that any start reached. Other isomers weren't searched for, and may lie lower. The check that follows covers only the members that are marked as within it. On 16 measured thresholds of dissociative ionisation (of halomethanes, three hydrides and three carbonyls), ωB97M-V is off by a mean of 0.25 eV (2.1%), which passes the limit of 3% that was set beforehand, as do its trends."], "members": [{"member": "e⁻ + Al(NMe3) → Al⁺ + NMe3 + 2 e⁻", "note": "ωB97M-V is 0.40 eV from CCSD(T) for this value, so the main value is unsure.", "ωB97M-V": 6.22, "PBE0-D3(BJ)": 6.8, "r²SCAN-D4": 6.86, "B2GP-PLYP-D3(BJ)": 6.53, "CCSD(T)": 6.63}, {"member": "e⁻ + AlMe(NMe3) → AlMe⁺ + NMe3 + 2 e⁻", "ωB97M-V": 8.26, "PBE0-D3(BJ)": 8.23, "r²SCAN-D4": 8.16, "B2GP-PLYP-D3(BJ)": 8.24, "CCSD(T)": 8.44}, {"member": "e⁻ + AlMe2(NMe3) → AlMe2⁺ + NMe3 + 2 e⁻", "ωB97M-V": 6.95, "PBE0-D3(BJ)": 7.19, "r²SCAN-D4": 7.29, "B2GP-PLYP-D3(BJ)": 7.11, "CCSD(T)": 7.26}, {"member": "e⁻ + AlMe3(NMe3) → AlMe3⁺ + NMe3 + 2 e⁻", "ωB97M-V": 10.07, "PBE0-D3(BJ)": 9.89, "r²SCAN-D4": 9.82, "B2GP-PLYP-D3(BJ)": 10.04, "CCSD(T)": 10.22}], "agreement": {"margin": 0.05, "all methods": {"on_each_member's_sign": {"agree": 4, "disagree": 0}, "on_each_pair's_order": {"agree": 6, "disagree": 0}}, "PBE0-D3(BJ) against ωB97M-V": {"on_each_member's_sign": {"agree": 4, "disagree": 0}, "on_each_pair's_order": {"agree": 6, "disagree": 0}, "mean_difference": 0.153, "mean_absolute_difference_as_percent_of_the_mean_size": 3.3, "mean_absolute_difference_in_changes_between_members_as_percent_of_their_mean_size": 19.8}, "r²SCAN-D4 against ωB97M-V": {"on_each_member's_sign": {"agree": 4, "disagree": 0}, "on_each_pair's_order": {"agree": 6, "disagree": 0}, "mean_difference": 0.158, "mean_absolute_difference_as_percent_of_the_mean_size": 4.2, "mean_absolute_difference_in_changes_between_members_as_percent_of_their_mean_size": 24.2}, "B2GP-PLYP-D3(BJ) against ωB97M-V": {"on_each_member's_sign": {"agree": 4, "disagree": 0}, "on_each_pair's_order": {"agree": 6, "disagree": 0}, "mean_difference": 0.105, "mean_absolute_difference_as_percent_of_the_mean_size": 1.7, "mean_absolute_difference_in_changes_between_members_as_percent_of_their_mean_size": 9.3}, "CCSD(T) against ωB97M-V": {"on_each_member's_sign": {"agree": 4, "disagree": 0}, "on_each_pair's_order": {"agree": 6, "disagree": 0}, "mean_difference": 0.262, "mean_absolute_difference_as_percent_of_the_mean_size": 3.3, "mean_absolute_difference_in_changes_between_members_as_percent_of_their_mean_size": 7.1}}}, {"quantity": "the threshold at 0 K of dissociative attachment, with the electron on what remains, in eV", "methods_and_checks": ["A threshold is the least energy that an electron has to bring for the parts at rest, with no barrier or resonance calculated, and a negative one means that the step gives out energy. Single points in PySCF, in a triple-zeta basis with diffuse functions (quadruple zeta for CCSD(T)), on ωB97X-D3(BJ) structures, with a shared spin–orbit shift and, unless the value is vertical, zero-point energy. A member may never have been made. Each ion has the lowest form that any start reached. Other isomers weren't searched for, and may lie lower. Thresholds of attachment aren't checked against measurements."], "members": [{"member": "e⁻ + Al(NMe3) → Al⁻ + NMe3", "ωB97M-V": 0.24, "PBE0-D3(BJ)": 0.21, "r²SCAN-D4": 0.11, "B2GP-PLYP-D3(BJ)": 0.34, "CCSD(T)": 0.23}, {"member": "e⁻ + AlMe2(NMe3) → AlMe2⁻ + NMe3", "ωB97M-V": 0.03, "PBE0-D3(BJ)": 0.22, "r²SCAN-D4": 0.31, "B2GP-PLYP-D3(BJ)": 0.21, "CCSD(T)": 0.11}, {"member": "e⁻ + AlMe3(NMe3) → AlMe3⁻ + NMe3", "ωB97M-V": 1.37, "PBE0-D3(BJ)": 1.14, "r²SCAN-D4": 1.11, "B2GP-PLYP-D3(BJ)": 1.31, "CCSD(T)": 1.27}], "agreement": {"margin": 0.05, "all methods": {"on_each_member's_sign": {"agree": 2, "disagree": 0, "too_close_to_tell": 1}, "on_each_pair's_order": {"agree": 2, "disagree": 1}}, "PBE0-D3(BJ) against ωB97M-V": {"on_each_member's_sign": {"agree": 2, "disagree": 0, "too_close_to_tell": 1}, "on_each_pair's_order": {"agree": 2, "disagree": 0, "too_close_to_tell": 1}, "mean_difference": -0.0233, "mean_absolute_difference_as_percent_of_the_mean_size": 27.4, "mean_absolute_difference_in_changes_between_members_as_percent_of_their_mean_size": 31.3}, "r²SCAN-D4 against ωB97M-V": {"on_each_member's_sign": {"agree": 2, "disagree": 0, "too_close_to_tell": 1}, "on_each_pair's_order": {"agree": 2, "disagree": 1}, "mean_difference": -0.0367, "mean_absolute_difference_as_percent_of_the_mean_size": 40.9, "mean_absolute_difference_in_changes_between_members_as_percent_of_their_mean_size": 40.3}, "B2GP-PLYP-D3(BJ) against ωB97M-V": {"on_each_member's_sign": {"agree": 2, "disagree": 0, "too_close_to_tell": 1}, "on_each_pair's_order": {"agree": 3, "disagree": 0}, "mean_difference": 0.0733, "mean_absolute_difference_as_percent_of_the_mean_size": 20.7, "mean_absolute_difference_in_changes_between_members_as_percent_of_their_mean_size": 17.9}, "CCSD(T) against ωB97M-V": {"on_each_member's_sign": {"agree": 2, "disagree": 0, "too_close_to_tell": 1}, "on_each_pair's_order": {"agree": 3, "disagree": 0}, "mean_difference": -0.01, "mean_absolute_difference_as_percent_of_the_mean_size": 11.6, "mean_absolute_difference_in_changes_between_members_as_percent_of_their_mean_size": 13.4}}}]}